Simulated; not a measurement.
{"formula": "LiNO3", "space_group": "R-3c", "property": "the formation energy and the cohesive energy", "method": {"name": "the RPA on formation and cohesion, starting from the crystal as relaxed in r²SCAN", "program": "VASP 6.6.1", "as_run": ["VASP calculated the energy by the RPA, with exact exchange, on r²SCAN's orbitals, for the structure that r²SCAN relaxed, and moved no atom."], "by_quantity": ["formation energy, cohesive energy: RPA"], "in_general": "Exact exchange plus correlation in the random-phase approximation (RPA), on r²SCAN's orbitals, for the relaxed crystal, its elements and most free atoms, without vibrations. It takes metals and magnets. In our tests it missed 41 measured formation enthalpies by 0.05 eV per atom on average, and r²SCAN by 0.07. Twelve light insulators' cohesive energies were 0.1 to 0.4 eV per atom below the measurements in Goldzak et al. (2022). VASP gives the exchange and correlation energies. In a second check, our DFT code repeats them for the crystal and most elements, but no free atom. Our own scripts combine and extrapolate runs with several cutoffs, k-meshes, boxes and frozen cores.", "caveats": ["In our tests the RPA bound most nonmagnetic oxides and fluorides too weakly, usually by under 0.1 eV per atom, and at worst by about 0.2.", "The error is judged from the changes with the k-mesh and from tests against a second program. The cohesive energy's error also has an allowance for the free atoms, which is largest, and partly a guess, for an open d shell. Both errors leave out the RPA's own error.", "The RPA's orbitals, r²SCAN's and not PBEsol's, were chosen here partly because they matched measured energies and volumes slightly better, in tests that may have included this crystal."]}, "notes": ["VASP calculated the energy by the RPA, with exact exchange, on r²SCAN's orbitals, for the structure that r²SCAN relaxed, and moved no atom.", "The error is judged from the changes with the k-mesh and from tests against a second program. The cohesive energy's error also has an allowance for the free atoms, which is largest, and partly a guess, for an open d shell. Both errors leave out the RPA's own error. Between two forms of one formula the elements cancel, which usually leaves an error of 0.01 to 0.025 eV per atom. The calculations went as far as 54 k-points for LiNO₃, with reduced cutoffs on the finest mesh."], "values": {"formation_energy_by_the_RPA_in_eV_per_atom": -0.96, "cohesive_energy_by_the_RPA_in_eV_per_atom": 3.67}, "structure": {"cell": {"a": 4.676, "c": 14.959}, "sites": [["Li", "6b", 0, 0, 0], ["N", "6a", 0, 0, 0.25], ["O", "18e", 0.2675, 0, 0.25]], "relaxed_in": "r²SCAN", "starting_structure": "a calculated one from the Materials Project"}, "notes_on_the_results": {"notes": ["Formation energy by the RPA: −0.96 ± 0.03 eV per atom, from bcc Li (space group Im-3m), N₂ molecules and O₂ molecules, whose energies were found beforehand. Solid Li is as r²SCAN+rVV10 relaxed it.", "r²SCAN itself gives a formation energy of −1.028 eV per atom. In our tests the RPA bound most nonmagnetic oxides and fluorides too weakly, usually by under 0.1 eV per atom, and at worst by about 0.2.", "Cohesive energy by the RPA: 3.67 ± 0.05 eV per atom, from free atoms, without zero-point motion. For comparison, it gives 1.43 for bcc Li, 4.77 for N₂ molecules and 2.46 for O₂ molecules, in eV per atom.", "r²SCAN itself gives a cohesive energy of 4.01 eV per atom. On the same structure as the RPA, exact exchange alone gives 1.5 eV per atom."], "on_the_method": {"uncertainty_of_the_calculation": {"formation energy": "0.03 eV per atom", "cohesive energy": "0.05 eV per atom"}}}, "run_times": {"this_calculation": ["Choice of k-meshes: 1 s on 4 vCPUs (AMD EPYC).", "VASP, r²SCAN ground state, 4 runs (10 atoms): from 15 s (2×2×2 k-mesh) to 78 s (864 k-points) on 16 vCPUs (AMD EPYC), summing to 2.1 min.", "VASP, RPA@r²SCAN total energy with its ground state (10 atoms, 2×2×2 k-mesh, 540 eV cutoff, all bands, 360 eV response cutoff): 11 min on 16 vCPUs (AMD EPYC).", "VASP, RPA@r²SCAN total energy at reduced cutoffs with its ground state, 3 runs (10 atoms, 400 eV cutoff, bands to 220 eV, 150 eV response cutoff): from 61 s (2×2×2 k-mesh) to 7.4 min (54 k-points) on 16 vCPUs (AMD EPYC), summing to 11 min.", "Together these used 6.4 vCPU-hours."]}}